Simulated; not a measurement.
{"formula": "ZnMn3O7·3H2O", "space_group": "R-3", "property": "magnetocrystalline anisotropy and orbital moments", "method": {"name": "r²SCAN with spin–orbit coupling, in the projected form, by second variation, without the spins' canting", "program": "dft", "known_error": "On insulators with first-row d³ or high-spin d⁵ ions in our tests, it missed the measured anisotropy by up to 0.35 meV per magnetic atom. On eight of those in the DFT code, second variation missed by up to 0.13 meV, which was half of that crystal's measured value, and gave the wrong sign for one with a tiny anisotropy. r²SCAN has no unique form for spins that can tilt. On 60 random magnets with small cells, in the DFT code but with older PAW data and coarser k-meshes, the spin–orbit part in its multicollinear form, which we trust less, differed from the projected form's by a median of 21%, and had the other sign for 6."}, "notes": ["These values belong to the calculated collinear order, which may well not be the real one, and another order would have others.", "The anisotropy is for 0 K, and includes the dipolar energy. We haven't tested the orbital moments against measurements.", "An element's sites are numbered as they come in the structure.", "The remaining notes are on the crystal's structure and ground state.", "In our tests on oxides, the gap in r²SCAN with a U missed measured ones by 0.5 eV on average, and was about as often too wide as too narrow.", "r²SCAN+U+rVV10 can choose the wrong magnetic order, or give one to a crystal that really has none."], "caution": "Some of these results are doubtful; see the notes after them.", "structure": {"cell": {"a": 7.527, "c": 20.405}, "sites": [["Zn", "6c", 0, 0, 0.1015], ["Mn", "18f", 0.0514, 0.2435, 0.666], ["O", "6c", 0, 0, 0.2871], ["O", "18f", 0.0445, 0.2389, 0.3812], ["O", "18f", 0.0544, 0.2595, 0.9488], ["O", "18f", 0.0647, 0.2493, 0.1649], ["H", "18f", 0.0221, 0.7121, 0.5215], ["H", "18f", 0.0032, 0.7739, 0.7925]], "relaxed_in": "r²SCAN+U+rVV10 (U = 1.7 eV on Mn)", "starting_structure": "a measured one from the Crystallography Open Database"}, "values": {"anisotropy_constant_MJ_per_m3": 0.089, "anisotropy_energy_meV_per_magnetic_atom": 0.031, "easy_axis": "c", "direction_is_clear_of_the_known_error": false, "spin_magnetisation_T": 0.63, "orbital_moments_μB": {"spins along c": {"Mn": -0.014, "O1": 0.002, "O2": 0.003, "O3": 0.003}, "spins along a": {"Mn": -0.012, "O1": 0.002, "O2": 0.003, "O3": 0.002}}}, "ground_state": {"method": "r²SCAN+U+rVV10", "program": "dft", "energy_above_hull_meV_per_atom": 0, "magnetic_order": "ferromagnetic", "kind_of_order_is_decided_in_this_method": false}, "notes_on_the_results": {"notes": ["Spin–orbit coupling is added to the collinear state by second variation. In r²SCAN the spin moments within atomic spheres are Mn 2.51, O3 0.06 μB. This calculation leaves out the U, so its moments and gap differ from the ground state's. Without spin–orbit coupling, and on a rough k-mesh, the gap is about 2.1 eV.", "The easy axis comes out as c. Spins at right angles to it, along a, cost 0.0310 meV per magnetic atom more, so K = 0.089 MJ/m³. K is less than semilocal functionals usually miss by in an insulator, so which direction is easier isn't settled.", "In meV per magnetic atom, the energy along a less that along c is made of +0.116 from spin–orbit coupling in second variation and −0.085 from the dipolar fields between the atoms (without a sample's shape). Half the change in each element's spin–orbit energy is Zn −0.001, Mn +0.113, O +0.004, H +0.000. That splits what two elements cause together equally between them, and would add up to the first part if second order were exact.", "Orbital moments are means over a site's atoms, projected on orthogonalised (Löwdin) atomic orbitals, in second variation, and positive where parallel to the atom's spin.", "The anisotropy field 2|K|/M would be 0.357 T and the hardness 0.53, but no field, magnetic hardness or energy product is given as a value, since K's sign isn't settled.", "The dipolar part is summed over the spin density of the run without spin–orbit coupling. It leaves out each atom's field on itself, taking an atom to be all the points that lie nearest to it. With touching spheres as the atoms, it would be −0.079 meV per magnetic atom, in place of −0.085.", "In its projected form, r²SCAN sees the spin density only along the direction that is being tested, so a tilt of the spins away from that direction has no exchange field. Symmetry lets the spins cant when they lie along some of these directions. The projected form leaves out the energy of that canting, which can exceed the whole anisotropy, and reverse its sign. Second variation in the multicollinear form, which includes canting but can also give an ion a false anisotropy, above all one of spin ½, would make the whole energy along a less that along c +0.0322 meV per magnetic atom, in place of +0.0310.", "The finest k-mesh has 216 points, with a smearing of 0.05 eV. The directions are compared by their free energies at that smearing. The PAW data and the cutoff, of 594 eV, are the defaults of the DFT code.", "The remaining notes are on the crystal's structure and ground state.", "The magnetic order is undecided, since the lowest states are too close to rank with confidence.", "The gap depends on the order: in r²SCAN+U+rVV10 and on the same k-points, another state, with opposed spins and no net moment, has a gap that is 0.07 eV wider."]}, "run_times": {"this_property": ["r²SCAN single point (40 atoms, 3×3×3 k-mesh, spin-polarised): 17 s on 4 vCPUs (Intel Xeon).", "NumPy and SciPy, dipolar sum over the spin density: 36 s on 4 vCPUs (Intel Xeon).", "r²SCAN single point with force-theorem magnetic anisotropy, continued from the converged state, 2 runs (40 atoms, 3×3×3 k-mesh, 6×6×6 k-mesh for the non-self-consistent bands, spin-polarised): 3.6 to 5.1 min each on 4 vCPUs (Intel Xeon).", "Together these used 38 vCPU-minutes."]}}